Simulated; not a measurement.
{"formula": "K3Ag3ZnF8", "space_group": "R-3m", "property": "relaxed structure and formation energy", "method": {"name": "r²SCAN", "program": "dft", "known_error": "On oxides and halides in our tests, it missed measured formation enthalpies by 0.07 eV per atom and volumes by 1% on average. Its competing phases and elements may have used any of our builds. Put on one zero, their energies agreed within 0.13 meV per atom in nine of ten, but about one magnetic run in fifty ended in another state."}, "notes": ["The hull is built from a list of measured and predicted phases of these elements, in the same method. Most of those were relaxed by a learned potential and then loosely by DFT, which in a few left the potential's cell as it was.", "In our tests the cohesive energies of 22 transition metals missed by 0.4 eV per atom on average, and a compound carries its elements' errors in proportion.", "A label such as F1 counts that element's sites, in the structure's order.", "The formation energy is relative to bcc K, fcc Ag, hcp Zn and F₂ molecules.", "Our list of phases has no other structure of this formula, so none was compared.", "r²SCAN puts Cu's and Ag's filled d levels too high, so such a compound's gap is typically 1 to 2 eV too narrow, and can close."], "values": {"formation_energy_eV_per_atom": -2.14, "energy_above_hull_meV_per_atom": 63, "cohesive_energy_eV_per_atom": 3.45, "band_gap_eV": 2.42, "gap_is_direct": false, "least_direct_gap_eV": 2.47, "density_g_per_cm3": 4.29, "volume_Å3_per_atom": 16.97, "magnetic_order": "none", "dimensions_of_bonding": 3, "is_polar": false, "nearest_neighbours_Å": {"Zn–F": 2.05, "Ag–F": 2.46, "K–F": 2.57}, "neighbours": {"K": "6 F (2 at 2.57 and 4 at 2.62 Å) [KF₆ octahedron, angles 68 to 112°]", "Ag": "6 F (2 at 2.46 and 4 at 2.50 Å) [AgF₆ octahedron, angles 70 to 110°]", "Zn": "6 F at 2.05 Å [ZnF₆ octahedron]", "F1": "3 Ag at 2.46 Å and 3 K at 2.57 Å", "F2": "1 Zn at 2.05 Å, 2 Ag at 2.50 Å and 2 K at 2.62 Å"}, "shortest_distances_of_other_pairs_Å": {"K–K": 3.51, "Ag–Ag": 3.51, "Ag–Zn": 3.51, "K–Ag": 3.61, "K–Zn": 3.61}, "lowest_mixture_of_other_formulas": [{"formula": "KAg4F4", "space_group": "I4/m", "share_of_atoms": 0.36, "formation_energy_eV_per_atom": -1.479, "structure_is_from": "our own calculations"}, {"formula": "K2ZnF4", "space_group": "I4/mmm", "share_of_atoms": 0.28, "formation_energy_eV_per_atom": -2.874, "structure_is_from": "the Materials Project"}, {"formula": "KAgF3", "space_group": "Pnma", "share_of_atoms": 0.2, "formation_energy_eV_per_atom": -2.045, "structure_is_from": "the Materials Project"}, {"formula": "K3Zn2F7", "space_group": "I4/mmm", "share_of_atoms": 0.16, "formation_energy_eV_per_atom": -2.859, "structure_is_from": "the Materials Project"}], "energy_above_that_mixture_meV_per_atom": 63}, "structure": {"cell": {"a": 7.011, "c": 17.941}, "sites": [["K", "9d", 0.5, 0, 0.5], ["Ag", "9e", 0.5, 0, 0], ["Zn", "3a", 0, 0, 0], ["F", "6c", 0, 0, 0.2552], ["F", "18h", 0.139, 0.861, 0.065]], "relaxed_in": "r²SCAN", "before_relaxation": {"source": "a calculated one from the Alexandria database", "space_group": "C2/m", "cell": {"a": 12.599, "b": 7.084, "c": 7.296, "beta": 123.88}, "sites": [["K", "2a", 0, 0, 0], ["K", "4e", 0.25, 0.25, 0], ["Ag", "2d", 0, 0.5, 0.5], ["Ag", "4f", 0.25, 0.25, 0.5], ["Zn", "2c", 0, 0, 0.5], ["F", "4i", 0.2023, 0, 0.6899], ["F", "4i", 0.2483, 0, 0.264], ["F", "8j", 0, 0.2111, 0.301]]}}, "notes_on_the_results": {"notes": ["DFT reaches this structure both by itself and after a learned potential has taken the relaxation's first steps. No distortion of lower symmetry was looked for, except any that an order of spins or orbitals brings, so the crystal may be unstable against one.", "The crystal's relaxation began in space group C2/m with 15 atoms in the primitive cell, and ended within 0.03 Å of the higher symmetry of space group R-3m.", "Through its 6 F, Ag shares edges with 4 Ag and 2 Zn. Through its 6 F, Zn shares edges with 6 Ag. That count leaves out K.", "No moments survive from a start with parallel spins.", "The band gap is indirect, from the zone-boundary point k = (0.5, 0, 0.5) to Γ. The least direct gap lies at Γ. Here k is in the reciprocal axes of the conventional cell."]}, "run_times": {"relaxation_and_ground_state": ["The learned potential PET-MAD, first guess at the structure, which DFT may not use (15 atoms): 22 s on 4 vCPUs (Intel Xeon).", "r²SCAN single point, 3 runs (15 atoms): from 14 s (196 k-points) to 28 s (48 k-points, spin-polarised) on 4 vCPUs (Intel Xeon), summing to 67 s.", "r²SCAN relaxation (15 atoms, 48 k-points, 7 steps): 9 s on 16 vCPUs (Intel Xeon).", "r²SCAN relaxation (15 atoms, 3×3×3 k-mesh, 5 steps): 9 s on 4 vCPUs (Intel Xeon).", "r²SCAN single point with band energies, 2 runs (15 atoms, 50 k-points): 7 s (bands at 11 k-points) and 11 s (bands at 33 k-points) on 4 vCPUs (Intel Xeon).", "Together these used 10 vCPU-minutes."]}}